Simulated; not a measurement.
{"formula": "Ce3Ru4Ge13", "space_group": "P4_2mc", "property": "relaxed structure and formation energy", "method": {"name": "r²SCAN", "program": "dft", "known_error": "On alloys and other crystals with few anions or none in our tests, it missed measured formation enthalpies by 0.05 eV per atom and volumes by 1.5% on average. Its competing phases and elements may have used any of our builds. Put on one zero, their energies agreed within 0.13 meV per atom in nine of ten, but about one magnetic run in fifty ended in another state."}, "notes": ["A learned potential took the relaxation's first steps, and DFT finished it. No distortion of lower symmetry was looked for, except any that an order of spins or orbitals brings, so the crystal may be unstable against one.", "The hull is built from a list of measured and predicted phases of these elements, in the same method. Most of those were relaxed by a learned potential and then loosely by DFT, which in a few left the potential's cell as it was.", "In our tests the cohesive energies of 22 transition metals missed by 0.4 eV per atom on average, and a compound carries its elements' errors in proportion.", "The states at the Fermi level are averaged over about 0.1 eV.", "A label such as Ce1 counts that element's sites, in the structure's order.", "The formation energy is relative to fcc Ce, hcp Ru and diamond Ge.", "r²SCAN leaves the 4f electron of trivalent Ce at the Fermi level, which can make an insulator a metal. A partly filled 4f shell has several states in r²SCAN, and a calculation can end in one that is up to 0.1 eV per atom above the lowest.", "r²SCAN can give a metal moments that are too large, or that the real one lacks, and can choose the wrong order.", "The moment on Ce is the spin alone, without the orbital moment, which opposes the spin and is usually larger."], "caution": "Some of these results are doubtful; see the notes after them.", "values": {"formation_energy_eV_per_atom": -0.44, "energy_above_hull_meV_per_atom": 68, "cohesive_energy_eV_per_atom": 4.82, "band_gap_eV": 0.0, "states_at_fermi_level_per_eV_per_atom": 0.49, "unenhanced_sommerfeld_coefficient_mJ_per_K2_per_mol_of_atoms": 1.15, "density_g_per_cm3": 7.94, "volume_Å3_per_atom": 18.49, "magnetic_order": "ferrimagnetic", "kind_of_order_is_decided_in_this_method": false, "net_moment_μB_per_formula_unit": 0.45, "dimensions_of_bonding": 3, "is_polar": true, "nearest_neighbours_Å": {"Ru–Ge": 2.48, "Ge–Ge": 2.59, "Ce–Ge": 3.09}, "neighbours": {"Ce1": "12 Ge at 3.10 to 3.23 Å and 4 Ru at 3.20 Å", "Ce2": "12 Ge at 3.09 to 3.38 Å and 4 Ru (2 at 3.19 and 2 at 3.20 Å)", "Ru": "6 Ge at 2.48 to 2.52 Å and 3 Ce (1 at 3.19 and 2 at 3.20 Å)", "Ge1": "4 Ge (2 at 2.62 and 2 at 2.71 Å)", "Ge2": "2 Ru at 2.48 Å (130° apart), 3 Ge (2 at 2.85 and 1 at 2.88 Å) and 3 Ce (2 at 3.14 and 1 at 3.16 Å)", "Ge3, Ge4 and Ge6": "2 Ru at 2.49 to 2.51 Å, 2 Ge at 2.59 to 2.85 Å and 3 Ce at 3.10 to 3.38 Å [more Ge from 3.16 Å]", "Ge5": "2 Ru at 2.52 Å, 1 Ge at 2.67 Å and 3 Ce (2 at 3.09 and 1 at 3.16 Å) [2 more Ge at 3.14 to 3.20 Å]"}, "lowest_mixture_of_other_formulas": [{"formula": "CeRuGe3", "space_group": "Pm-3n", "share_of_atoms": 0.75, "formation_energy_eV_per_atom": -0.622, "structure_is_from": "the Materials Project"}, {"formula": "Ru2Ge3", "space_group": "Pbcn", "share_of_atoms": 0.125, "formation_energy_eV_per_atom": -0.326, "structure_is_from": "the Materials Project"}, {"formula": "Ge", "share_of_atoms": 0.125}], "energy_above_that_mixture_meV_per_atom": 68}, "structure": {"cell": {"a": 9.041, "c": 9.049}, "sites": [["Ce", "2a", 0, 0, 0], ["Ce", "4e", 0.2517, 0.5, 0.2453], ["Ru", "8f", 0.249, 0.2516, 0.4978], ["Ge", "2c", 0, 0.5, 0.7658], ["Ge", "4d", 0.3406, 0, 0.9238], ["Ge", "4d", 0.3566, 0, 0.5284], ["Ge", "4e", 0.25, 0.5, 0.619], ["Ge", "4e", 0.3264, 0.5, 0.9038], ["Ge", "8f", 0.1538, 0.1825, 0.7466]], "relaxed_in": "r²SCAN", "before_relaxation": {"source": "a calculated one from the Materials Project", "space_group": "Pm-3n", "cell": {"a": 9.089}, "sites": [["Ce", "6c", 0.25, 0, 0.5], ["Ru", "8e", 0.25, 0.25, 0.25], ["Ge", "2a", 0, 0, 0], ["Ge", "24k", 0, 0.1478, 0.3065]]}}, "notes_on_the_results": {"notes": ["The crystal's relaxation moved far from the starting structure.", "The crystal's relaxation began in space group Pm-3n with 40 atoms in the primitive cell, and didn't keep that symmetry.", "Another structure of this formula, one from the Materials Project in space group Pm-3n, lies 11 meV per atom above the crystal.", "The magnetic order is undecided, since the lowest states are too close to rank with confidence."]}, "run_times": {"relaxation_and_ground_state": ["The learned potential PET-MAD, first guess at the structure, which DFT may not use (40 atoms): 9 s on 4 vCPUs (Intel Xeon).", "r²SCAN single point, 11 runs (spin-polarised): from 9 s (40 atoms, 3×3×3 k-mesh) to 9.1 min (40 atoms, 128 k-points) on 16 vCPUs, summing to 27 min.", "r²SCAN single point (40 atoms, 54 k-points, light settings): 20 s on 4 vCPUs (AMD EPYC).", "r²SCAN relaxation, 3 runs (40 atoms, spin-polarised): from 12 min (128 k-points, 2 steps) to 92 min (128 k-points, 19 steps) on 16 vCPUs (Intel Xeon), summing to 2.0 h.", "r²SCAN single point, 6 runs (spin-polarised, light settings): from 3.6 min (40 atoms, 54 k-points) to 27 min (80 atoms, 32 k-points) on 16 vCPUs (Intel Xeon), summing to 75 min.", "r²SCAN relaxation, 3 runs (spin-polarised): from 3.8 min (80 atoms, 3×3×3 k-mesh, 7 steps) to 8.1 min (80 atoms, 4×4×4 k-mesh, 6 steps) on 16 vCPUs, summing to 18 min.", "r²SCAN single point with band energies (40 atoms, 128 k-points, bands at 66 k-points, spin-polarised): 7.3 min on 16 vCPUs (Intel Xeon).", "Together these used 66 vCPU-hours."]}}